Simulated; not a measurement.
{"material": "amorphous SiO₂/largely crystalline HfO₂ with an oxide layer of 75% Dy and 25% Rb", "family": "dipole layers between amorphous silica and largely crystalline hafnia", "design": {"dopant": "Rb", "codopant": "Dy", "share": 75}, "added_cations_1e14_per_cm2": {"Dy": 5.44, "Rb": 1.81}, "method": "Learned potentials made this structure. NEP89 quenched the two films, and PET-MAD relaxed them, and then, with every mass set to 25 u, melted the middle of the stack at 5000 K, held it at 3200 K for 4.5 ps, cooled it to 1400 K in 9 ps and then to 100 K, and relaxed it. r²SCAN in our DFT code at 500 eV (PAW, Γ point, dipole correction) then relaxed it for up to 12 steps, towards 0.12 eV/Å. Atoms tagged 0 stayed where the potentials put them, and those tagged 2 moved as one body. The undoped stacks' and crystalline oxides' values were calculated beforehand in our DFT code, with the same PAW files. A threshold shift is the vacuum step of a blank, which is the same stack with a layer of HfO₂, less this stack's. The learned potential is poor for open 4f shells, so it melted Y in place of Dy, and only the DFT relaxation tells the two apart. There Dy is trivalent, with its 4f electrons held in the core, so their levels are left out of the gap.", "check_against_measurements": "This method missed its check: for six elements, differences between mean shifts were 0.32 V off, where 0.25 was allowed and predicting no change gives 0.44. That supports a large change's direction, and not its size. The other quantities are unchecked. Measured with Dy alone, in other stacks: about −0.25 V from a 1 nm cap, of which an unknown share reached the interface (Van Elshocht et al., Journal of Vacuum Science and Technology B 27, 209, 2009). No measured shift was compared for Rb.", "limits": "There is no silicon channel, gate metal or fixed charge, and the layer was put at the interface by hand. The potentials have no explicit long-range electrostatics. PET-MAD's energies favour large dipoles more than r²SCAN's do, so it probably exaggerates differences between layers. The slab's free faces can set its gap. The melt's height is fixed by an assumed volume for each oxide, which the added thickness mostly repeats.", "note": "This is one small glass. Its step scatters from glass to glass by 0.6 to 1.2 V, depending on the layer, so only the mean of many is a prediction. A state's shares are as our DFT code divides it among the atoms, and another division would give other shares.", "caution": "Some of these results are doubtful; see the notes after them.", "zero_of_the_shifts": "The blank only adds HfO₂ to HfO₂, which should shift nothing, yet its vacuum step lies 0.26 ± 0.05 V from that of the stack with no layer, for an unknown cause. So the zero of these shifts is unsure by about that much, and those from the blank were mostly more negative than the measured ones.", "threshold_shift_of_all_cells_V": {"mean": -0.789, "standard_error": 0.092, "cells": 127, "mean_from_the_stack_with_no_layer": -0.521}, "r2SCAN": {"vacuum_step_hafnia_less_silica_eV": -0.357, "slab_gap_eV": 3.714, "highest_filled_state_shares": {"Si": 0.03, "O": 0.95, "Hf": 0.0, "Dy": 0.02, "Rb": 0.0}, "lowest_empty_state_shares": {"Si": 0.39, "O": 0.6, "Hf": 0.0, "Dy": 0.01, "Rb": 0.0}, "threshold_shift_V": -0.605, "largest_force_left_eV_per_angstrom": 1.005, "dopants": {"Dy": {"effective_coordination_number": 5.22, "oxygen_bond_angstrom": 2.25, "share_of_its_oxygens_on_Si": 0.52, "share_of_its_oxygens_on_Hf": 0.56}, "Rb": {"effective_coordination_number": 6.49, "oxygen_bond_angstrom": 2.975, "share_of_its_oxygens_on_Si": 0.71, "share_of_its_oxygens_on_Hf": 0.43}}, "Si_O_Si_bridges": 41, "oxygens_on_one_Si": 14, "O_O_bonds": 0}, "structure_from_the_learned_potentials": {"cell_angstrom": [10.5, 10.5, 29.0], "elements": "Si O Si O O Si Si O Si O O O O Si O Si O O O O Si O Si O O Si Si Si O O O O Si O O Si O O O Si O O O Si O Si O O O O O O O Si Si O O O O O O O Si Si Si O Si O O Si O O Hf Hf Hf Hf Hf O O O Hf Hf O Hf Hf O O O O O O Hf O O O O O O Hf Hf O Hf O O O O O O Hf O O O Hf O Hf O Hf Hf O O O O O Hf O Hf O O O O O Hf Hf O Hf Hf O O O O O O O O O O Dy Dy O Dy Dy O O Dy O O Rb Dy Rb O O O", "tags": "111100101001000000000101111000010101001010100010101100110001111111110011222122222111221121121212111112121112121222121121221212121221122121112122111111111111111111", "positions_angstrom": [[7.868, 5.139, 8.773], [6.503, 2.839, 11.856], [0.456, 9.563, 13.018], [3.114, 7.297, 11.326], [0.617, 8.298, 5.635], [5.634, 7.336, 8.316], [7.345, 4.202, 11.786], [6.863, 6.361, 8.766], [1.567, 6.828, 11.717], [8.092, 10.269, 7.712], [0.619, 5.64, 5.771], [5.072, 7.934, 9.695], [3.835, 1.949, 5.145], [0.667, 4.243, 6.601], [4.625, 6.351, 7.49], [8.202, 0.136, 6.117], [4.425, 3.103, 7.387], [7.179, 9.641, 5.305], [0.771, 4.534, 8.2], [8.822, 2.155, 8.346], [4.677, 1.736, 8.225], [7.801, 4.435, 10.206], [8.435, 2.931, 6.979], [2.682, 8.742, 9.154], [8.755, 4.116, 12.669], [6.673, 5.841, 16.36], [3.252, 0.899, 10.853], [1.352, 7.004, 6.231], [7.817, 1.752, 5.994], [5.42, 7.312, 5.144], [9.778, 3.491, 6.279], [0.891, 8.155, 12.296], [3.579, 0.453, 5.788], [9.181, 1.931, 11.491], [2.006, 3.444, 6.168], [3.746, 8.441, 10.405], [9.753, 10.49, 5.637], [1.272, 7.04, 7.865], [6.126, 6.78, 15.194], [5.799, 8.831, 5.71], [3.969, 9.913, 11.059], [2.869, 7.014, 5.683], [3.47, 1.673, 12.2], [7.788, 0.97, 8.76], [6.238, 1.427, 8.549], [0.658, 9.84, 6.133], [9.296, 5.95, 8.6], [2.009, 0.063, 5.578], [0.836, 6.336, 10.33], [0.725, 9.852, 7.742], [7.894, 0.238, 10.186], [7.479, 0.254, 12.864], [3.978, 0.544, 7.366], [3.627, 3.347, 5.991], [1.732, 5.678, 14.488], [1.753, 0.548, 10.071], [5.976, 8.555, 7.303], [4.214, 4.76, 5.392], [7.401, 4.099, 7.502], [3.212, 6.352, 14.578], [0.471, 6.56, 15.107], [3.935, 1.741, 9.649], [9.81, 2.826, 12.71], [0.405, 5.988, 8.821], [8.552, 0.472, 11.662], [6.446, 5.377, 12.432], [1.717, 9.949, 8.955], [0.846, 3.099, 12.415], [4.566, 9.791, 5.227], [4.319, 6.324, 5.887], [9.76, 9.93, 11.947], [1.494, 5.693, 12.815], [6.829, 4.437, 22.325], [9.417, 2.684, 23.423], [4.166, 9.686, 23.416], [2.706, 4.439, 18.577], [9.419, 9.683, 23.421], [8.27, 0.937, 23.848], [5.42, 6.185, 21.84], [2.699, 6.186, 22.036], [1.583, 4.437, 22.327], [5.354, 6.157, 19.698], [6.568, 4.408, 20.095], [0.124, 2.786, 19.768], [9.416, 6.182, 23.422], [5.46, 4.44, 23.799], [6.269, 9.774, 18.146], [1.391, 2.779, 18.211], [0.21, 7.939, 23.789], [4.027, 4.433, 20.067], [5.977, 4.354, 16.09], [1.583, 7.937, 22.319], [9.521, 4.602, 19.153], [8.269, 4.437, 23.851], [4.17, 7.879, 19.931], [0.21, 4.432, 23.797], [8.663, 9.115, 16.469], [1.115, 0.949, 20.194], [2.722, 7.71, 18.421], [2.564, 0.995, 18.04], [3.94, 1.098, 19.677], [6.832, 7.932, 22.321], [3.295, 1.229, 16.185], [2.696, 2.689, 22.039], [6.477, 0.964, 20.199], [6.186, 1.116, 15.201], [8.516, 1.665, 16.809], [0.172, 2.679, 21.841], [5.25, 2.751, 19.704], [7.95, 6.183, 22.029], [6.715, 7.77, 20.188], [5.417, 2.695, 21.84], [6.833, 0.937, 22.321], [2.696, 9.687, 22.028], [0.178, 9.686, 19.596], [5.459, 0.938, 23.788], [7.682, 0.77, 18.423], [4.998, 9.78, 19.704], [8.27, 7.93, 23.848], [1.363, 4.469, 20.243], [7.945, 2.688, 22.034], [3.02, 7.94, 23.846], [8.766, 9.844, 19.365], [4.167, 2.688, 23.426], [1.363, 7.993, 20.095], [1.58, 0.936, 22.322], [10.239, 9.274, 14.47], [3.019, 0.935, 23.847], [1.418, 6.002, 18.201], [0.168, 9.688, 21.836], [5.46, 7.937, 23.792], [0.06, 8.151, 16.208], [5.008, 2.42, 16.161], [3.019, 4.44, 23.856], [4.168, 6.187, 23.425], [0.096, 6.156, 19.635], [5.419, 9.682, 21.833], [6.402, 6.361, 17.906], [9.942, 7.663, 18.406], [6.353, 2.388, 17.991], [0.175, 6.182, 21.842], [1.786, 4.167, 15.024], [0.21, 0.932, 23.795], [7.942, 9.684, 22.039], [8.268, 5.595, 16.449], [3.891, 6.087, 18.116], [8.474, 0.422, 15.046], [5.576, 1.497, 13.067], [8.876, 2.135, 19.317], [7.776, 8.097, 18.222], [8.174, 3.714, 17.647], [1.934, 8.252, 16.673], [3.962, 3.002, 17.919], [4.971, 5.232, 14.065], [1.645, 0.076, 13.234], [3.486, 9.624, 18.272], [8.592, 6.828, 13.518], [1.978, 2.229, 13.969], [4.122, 8.981, 15.218], [9.761, 1.951, 14.096], [0.858, 10.341, 17.881], [4.434, 3.036, 14.319]]}, "structure_after_r2SCAN": {"cell_angstrom": [10.5, 10.5, 29.0], "elements": "Si O Si O O Si Si O Si O O O O Si O Si O O O O Si O Si O O Si Si Si O O O O Si O O Si O O O Si O O O Si O Si O O O O O O O Si Si O O O O O O O Si Si Si O Si O O Si O O Hf Hf Hf Hf Hf O O O Hf Hf O Hf Hf O O O O O O Hf O O O O O O Hf Hf O Hf O O O O O O Hf O O O Hf O Hf O Hf Hf O O O O O Hf O Hf O O O O O Hf Hf O Hf Hf O O O O O O O O O O Dy Dy O Dy Dy O O Dy O O Rb Dy Rb O O O", "tags": "111100101001000000000101111000010101001010100010101100110001111111110011222122222111221121121212111112121112121222121121221212121221122121112122111111111111111111", "positions_angstrom": [[7.952, 5.229, 8.63], [6.858, 3.058, 11.578], [0.768, 9.853, 12.57], [3.178, 7.068, 10.984], [0.617, 8.298, 5.635], [5.634, 7.336, 8.316], [7.708, 4.401, 11.604], [6.863, 6.361, 8.766], [1.599, 6.937, 11.487], [8.092, 10.269, 7.712], [0.619, 5.64, 5.771], [5.168, 8.017, 9.689], [3.835, 1.949, 5.145], [0.667, 4.243, 6.601], [4.625, 6.351, 7.49], [8.202, 0.136, 6.117], [4.425, 3.103, 7.387], [7.179, 9.641, 5.305], [0.771, 4.534, 8.2], [8.822, 2.155, 8.346], [4.677, 1.736, 8.225], [8.206, 4.615, 10.062], [8.435, 2.931, 6.979], [2.791, 8.809, 9.018], [9.113, 4.266, 12.475], [6.925, 6.367, 15.973], [3.161, 0.852, 11.019], [1.352, 7.004, 6.231], [7.817, 1.752, 5.994], [5.42, 7.312, 5.144], [9.778, 3.491, 6.279], [1.291, 8.491, 11.846], [3.579, 0.453, 5.788], [9.595, 2.066, 11.276], [2.006, 3.444, 6.168], [3.764, 8.438, 10.317], [9.753, 10.49, 5.637], [1.272, 7.04, 7.865], [6.338, 7.278, 14.803], [5.799, 8.831, 5.71], [3.887, 9.822, 11.142], [2.869, 7.014, 5.683], [3.836, 1.811, 12.154], [7.788, 0.97, 8.76], [6.238, 1.427, 8.549], [0.658, 9.84, 6.133], [9.306, 6.071, 8.26], [2.009, 0.063, 5.578], [0.644, 6.388, 10.272], [0.725, 9.852, 7.742], [7.928, 0.359, 10.219], [7.835, 0.646, 12.83], [3.978, 0.544, 7.366], [3.627, 3.347, 5.991], [1.936, 6.068, 14.296], [1.747, 0.592, 9.989], [5.976, 8.555, 7.303], [4.214, 4.76, 5.392], [7.401, 4.099, 7.502], [3.389, 6.776, 14.093], [0.759, 6.95, 15.05], [3.94, 1.586, 9.669], [10.256, 3.068, 12.397], [0.356, 6.008, 8.739], [8.801, 0.7, 11.537], [6.83, 5.594, 12.237], [1.776, 9.994, 8.898], [1.26, 3.442, 12.048], [4.566, 9.791, 5.227], [4.319, 6.324, 5.887], [9.891, 10.018, 11.706], [1.302, 6.019, 12.744], [7.111, 4.998, 21.935], [9.699, 3.245, 23.034], [4.448, 10.247, 23.027], [2.978, 4.988, 18.171], [9.701, 10.244, 23.031], [8.552, 1.498, 23.459], [5.702, 6.746, 21.451], [2.981, 6.747, 21.646], [1.865, 4.998, 21.938], [5.651, 6.707, 19.309], [6.868, 4.959, 19.664], [0.397, 3.351, 19.383], [9.698, 6.743, 23.033], [5.742, 5.0, 23.41], [6.583, 10.335, 17.761], [1.664, 3.316, 17.836], [0.492, 8.5, 23.4], [4.306, 4.99, 19.664], [6.188, 4.892, 15.769], [1.865, 8.498, 21.93], [9.828, 5.18, 18.762], [8.551, 4.998, 23.462], [4.476, 8.428, 19.563], [0.492, 4.993, 23.408], [9.034, 9.647, 16.076], [1.393, 1.502, 19.785], [3.052, 8.264, 18.067], [2.838, 1.53, 17.687], [4.211, 1.639, 19.33], [7.114, 8.493, 21.932], [3.528, 1.747, 15.793], [2.978, 3.25, 21.65], [6.75, 1.512, 19.824], [6.499, 1.612, 15.009], [8.834, 2.28, 16.525], [0.454, 3.24, 21.452], [5.49, 3.294, 19.339], [8.232, 6.744, 21.64], [7.012, 8.334, 19.793], [5.699, 3.256, 21.45], [7.115, 1.498, 21.932], [2.978, 10.248, 21.638], [0.462, 10.226, 19.227], [5.741, 1.499, 23.399], [7.967, 1.356, 18.088], [5.305, 10.329, 19.324], [8.552, 8.49, 23.459], [1.656, 5.023, 19.848], [8.227, 3.249, 21.645], [3.302, 8.501, 23.457], [9.061, 10.413, 18.966], [4.449, 3.249, 23.036], [1.669, 8.553, 19.725], [1.862, 1.497, 21.932], [10.845, 9.69, 14.131], [3.301, 1.496, 23.458], [1.728, 6.585, 17.843], [0.45, 10.249, 21.446], [5.742, 8.498, 23.403], [0.458, 8.68, 15.923], [5.29, 2.935, 15.846], [3.301, 5.001, 23.467], [4.45, 6.748, 23.036], [0.402, 6.713, 19.276], [5.701, 10.243, 21.443], [6.715, 6.912, 17.516], [10.235, 8.227, 18.065], [6.602, 2.939, 17.644], [0.457, 6.743, 21.453], [2.121, 4.572, 14.86], [0.492, 1.493, 23.406], [8.224, 10.245, 21.65], [8.509, 6.085, 16.007], [4.204, 6.632, 17.731], [8.862, 0.963, 14.834], [5.881, 1.841, 12.862], [9.116, 2.735, 19.028], [8.071, 8.675, 17.825], [8.373, 4.318, 17.376], [2.346, 8.77, 16.288], [4.204, 3.493, 17.563], [5.215, 5.674, 13.716], [1.9, 0.493, 12.412], [3.806, 10.184, 17.903], [8.963, 7.098, 13.265], [2.314, 2.66, 13.748], [4.48, 9.442, 14.824], [10.377, 2.244, 13.823], [1.161, 10.819, 17.488], [4.763, 3.513, 13.979]]}, "notes_on_the_results": {"known_limit": "Where our DFT code holds a lanthanide's 4f shell in the core, it uses pslibrary's PAW files with an added f projector. That projector was set by agreement with VASP, so a repeat in VASP isn't wholly independent. "}, "run_times": ["melt and quench of 2 cells with the learned potential PET-MAD, 64 runs (162 atoms): 2,013 to 7,165 s each on 4 vCPUs (AMD EPYC, Intel Xeon).", "r²SCAN relaxation in our DFT code, 127 runs (162 atoms): 134 to 1,082 s each on 16 vCPUs (AMD EPYC, Intel Xeon).", "HSE06 single point in our DFT code, 4 runs (162 atoms): 441 to 840 s each on 16 vCPUs (AMD EPYC, Intel Xeon)."]}